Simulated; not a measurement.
{"material": "amorphous Al₀.₇La₀.₃O₁.₅ on 4H-SiC", "family": "amorphous insulators on GaN and silicon carbide", "design": {"channel": "4H-SiC", "host": "Al", "guest": "La", "share": 0.3, "nitrogen": 0}, "what": "one periodic stack of amorphous Al₀.₇La₀.₃O₁.₅ and 4H-SiC(0001), with two interfaces", "formula": "Al28La12C120H24O72Si120", "method": "Quenched from the melt with the learned potential PET-MAD, and partly relaxed in r²SCAN with the channel's inner planes held. The barriers use this stack's line-up, HSE06 edges for the channel, and dielectric-dependent PBE0 edges for the vibrating glass. The channel is two mirrored halves, whose backs are capped with hydrogen and face each other across a gap.", "check_against_measurements": {"summary": "Barriers for holes were compared with 18 photoemission values from three groups, mostly of simple oxides on GaN. A change of insulator within one group's values was 0.63 eV off, against 1.03 eV for predicting no change, but among the metal oxides alone it was hardly better than predicting no change. Barriers for electrons failed the same check (1.6 eV off, no better than no change), and oxynitrides, the interface's own dipole and the other properties are unchecked.", "properties": {"barrier for holes": {"bar": "missed, with an error in a change of 0.63 eV, where 0.5 was allowed and predicting no change gives 1.03", "least_change_taken_as_resolved": "0.65 eV"}}, "failed": {"barrier for electrons": "an error in a change of 1.63 eV, against a bar of 0.50 and 1.60 for predicting no change"}}, "known_limit": "Against 12 measured cases on GaN and SiC, ten of this method's conduction edges were within about 0.8 eV, as often high as low. MgO's was about 3 eV too low, and that of an oxide of Al and Ti 1.5 eV too high. So a change in the barrier for electrons between insulators was no better than predicting none.", "caveats": ["By our own rule, a cell is partly crystallised if its cations' strongest Bragg peak is over half a perfect crystal's. Glassy ones have 0.15 to 0.4 of it, and some lie between.", "The hybrid's gaps of these glasses can miss those of real films by about 2 eV either way. Silica's is 9.9 eV against a measured 8.9 (Afanas'ev and Stesmans, 2000), and MgO's barriers on GaN are 2.3 eV for holes and 0.1 for electrons, against a measured 1.2 and 2.8 (Supardan and colleagues, 2019)."], "against_photoemission": "This very pair wasn't compared. In the check's Al₂O₃ on 4H-SiC, the insulator's conduction edge over the channel's valence edge is 0.82 eV below one group's measured value, and the barrier for holes is 0.71 eV above one group's measured value. This design may miss by another amount.", "quench_ps": 13.8, "partly_crystallised": false, "strongest_bragg_peak_of_the_cations": 0.294, "barriers_ev": {"electrons": 1.299, "holes": 2.048}, "r2scan_gap_at_one_k_point_ev": 3.005, "largest_force_left_ev_angstrom": 0.06, "structure_from_learned_potential": {"lattice_angstrom": [[9.228, 5.328, 0.0], [-9.228, 5.328, 0.0], [0.0, 0.0, 44.306]], "sites_fractional": [["Si", 0.9965, 0.4954, 0.62], ["Si", 0.1674, 0.8374, 0.6202], ["Si", 0.0086, 0.0053, 0.6205], ["Si", 0.1704, 0.3353, 0.6186], ["Si", 0.333, 0.6715, 0.6171], ["Si", 0.3385, 0.1695, 0.6183], ["Si", 0.4991, 0.5046, 0.6177], ["Si", 0.667, 0.834, 0.6182], ["Si", 0.4994, 0.9985, 0.6159], ["Si", 0.6685, 0.3321, 0.6182], ["Si", 0.8265, 0.6586, 0.6212], ["Si", 0.8333, 0.1649, 0.6173], ["C", 0.1633, 0.6675, 0.6058], ["C", 0.333, 0.001, 0.6038], ["C", 0.1715, 0.1688, 0.6043], ["C", 0.3324, 0.5032, 0.6039], ["C", 0.5019, 0.8343, 0.6029], ["C", 0.5029, 0.337, 0.605], ["C", 0.6671, 0.6682, 0.6046], ["C", 0.8372, 0.9994, 0.6055], ["C", 0.6672, 0.166, 0.6035], ["C", 0.8328, 0.4984, 0.6046], ["C", 0.9974, 0.8318, 0.6073], ["C", 0.0011, 0.3318, 0.6046], ["Si", 0.1654, 0.6667, 0.5623], ["Si", 0.3326, 0.0, 0.5614], ["Si", 0.1674, 0.1667, 0.5618], ["Si", 0.3328, 0.5004, 0.5614], ["Si", 0.5004, 0.8333, 0.5609], ["Si", 0.5005, 0.334, 0.5618], ["Si", 0.667, 0.667, 0.5618], ["Si", 0.8344, 0.9997, 0.562], ["Si", 0.667, 0.1669, 0.5611], ["Si", 0.8333, 0.4999, 0.562], ["Si", 0.9992, 0.8329, 0.5629], ["Si", 0.0002, 0.3332, 0.5618], ["C", 0.1667, 0.5, 0.5476], ["C", 0.3333, 0.8333, 0.5476], ["C", 0.1667, 1.0, 0.5476], ["C", 0.3333, 0.3333, 0.5476], ["C", 0.5, 0.6667, 0.5476], ["C", 0.5, 0.1667, 0.5476], ["C", 0.6667, 0.5, 0.5476], ["C", 0.8333, 0.8333, 0.5476], ["C", 0.6667, 1.0, 0.5476], ["C", 0.8333, 0.3333, 0.5476], ["C", 0.0, 0.6667, 0.5476], ["C", 0.0, 0.1667, 0.5476], ["Si", 0.1667, 0.5, 0.5049], ["Si", 0.3333, 0.8333, 0.5049], ["Si", 0.1667, 1.0, 0.5049], ["Si", 0.3333, 0.3333, 0.5049], ["Si", 0.5, 0.6667, 0.5049], ["Si", 0.5, 0.1667, 0.5049], ["Si", 0.6667, 0.5, 0.5049], ["Si", 0.8333, 0.8333, 0.5049], ["Si", 0.6667, 1.0, 0.5049], ["Si", 0.8333, 0.3333, 0.5049], ["Si", 0.0, 0.6667, 0.5049], ["Si", 0.0, 0.1667, 0.5049], ["C", 0.1667, 0.6667, 0.4906], ["C", 0.3333, 0.0, 0.4906], ["C", 0.1667, 0.1667, 0.4906], ["C", 0.3333, 0.5, 0.4906], ["C", 0.5, 0.8333, 0.4906], ["C", 0.5, 0.3333, 0.4906], ["C", 0.6667, 0.6667, 0.4906], ["C", 0.8333, 0.0, 0.4906], ["C", 0.6667, 0.1667, 0.4906], ["C", 0.8333, 0.5, 0.4906], ["C", 0.0, 0.8333, 0.4906], ["C", 0.0, 0.3333, 0.4906], ["Si", 0.1667, 0.6667, 0.448], ["Si", 0.3333, 0.0, 0.448], ["Si", 0.1667, 0.1667, 0.448], ["Si", 0.3333, 0.5, 0.448], ["Si", 0.5, 0.8333, 0.448], ["Si", 0.5, 0.3333, 0.448], ["Si", 0.6667, 0.6667, 0.448], ["Si", 0.8333, 0.0, 0.448], ["Si", 0.6667, 0.1667, 0.448], ["Si", 0.8333, 0.5, 0.448], ["Si", 0.0, 0.8333, 0.448], ["Si", 0.0, 0.3333, 0.448], ["C", 1.0, 0.5, 0.434], ["C", 0.1667, 0.8333, 0.434], ["C", 0.0, 0.0, 0.434], ["C", 0.1667, 0.3333, 0.434], ["C", 0.3333, 0.6667, 0.434], ["C", 0.3333, 0.1667, 0.434], ["C", 0.5, 0.5, 0.434], ["C", 0.6667, 0.8333, 0.434], ["C", 0.5, 1.0, 0.434], ["C", 0.6667, 0.3333, 0.434], ["C", 0.8333, 0.6667, 0.434], ["C", 0.8333, 0.1667, 0.434], ["Si", 1.0, 0.5, 0.3912], ["Si", 0.1667, 0.8333, 0.3912], ["Si", 0.0, 0.0, 0.3912], ["Si", 0.1667, 0.3333, 0.3912], ["Si", 0.3333, 0.6667, 0.3912], ["Si", 0.3333, 0.1667, 0.3912], ["Si", 0.5, 0.5, 0.3912], ["Si", 0.6667, 0.8333, 0.3912], ["Si", 0.5, 1.0, 0.3912], ["Si", 0.6667, 0.3333, 0.3912], ["Si", 0.8333, 0.6667, 0.3912], ["Si", 0.8333, 0.1667, 0.3912], ["C", 0.1667, 0.6667, 0.377], ["C", 0.3333, 0.0, 0.377], ["C", 0.1667, 0.1667, 0.377], ["C", 0.3333, 0.5, 0.377], ["C", 0.5, 0.8333, 0.377], ["C", 0.5, 0.3333, 0.377], ["C", 0.6667, 0.6667, 0.377], ["C", 0.8333, 0.0, 0.377], ["C", 0.6667, 0.1667, 0.377], ["C", 0.8333, 0.5, 0.377], ["C", 0.0, 0.8333, 0.377], ["C", 0.0, 0.3333, 0.377], ["H", 0.1667, 0.6667, 0.3528], ["H", 0.3333, 0.0, 0.3528], ["H", 0.1667, 0.1667, 0.3528], ["H", 0.3333, 0.5, 0.3528], ["H", 0.5, 0.8333, 0.3528], ["H", 0.5, 0.3333, 0.3528], ["H", 0.6667, 0.6667, 0.3528], ["H", 0.8333, 0.0, 0.3528], ["H", 0.6667, 0.1667, 0.3528], ["H", 0.8333, 0.5, 0.3528], ["H", 0.0, 0.8333, 0.3528], ["H", 0.0, 0.3333, 0.3528], ["Si", 0.9985, 0.4986, 0.9994], ["Si", 0.1628, 0.8371, 1.0], ["Si", 0.9987, 0.0101, 0.0021], ["Si", 0.1682, 0.3378, 0.0007], ["Si", 0.3335, 0.6755, 0.9982], ["Si", 0.333, 0.1725, 0.0], ["Si", 0.5011, 0.5029, 0.0013], ["Si", 0.6616, 0.8362, 0.999], ["Si", 0.4982, 0.002, 0.0016], ["Si", 0.663, 0.3288, 0.998], ["Si", 0.8327, 0.6705, 0.001], ["Si", 0.8284, 0.167, 0.9999], ["C", 0.1644, 0.6698, 0.0131], ["C", 0.3305, 0.0031, 0.0135], ["C", 0.168, 0.172, 0.015], ["C", 0.3336, 0.5064, 0.0135], ["C", 0.4985, 0.8359, 0.0147], ["C", 0.5006, 0.3351, 0.0142], ["C", 0.6663, 0.6712, 0.0138], ["C", 0.8284, 0.0014, 0.0141], ["C", 0.6651, 0.1678, 0.0148], ["C", 0.8302, 0.5, 0.0127], ["C", 0.9987, 0.8388, 0.0147], ["C", 0.9984, 0.3322, 0.0138], ["Si", 0.1665, 0.6673, 0.0563], ["Si", 0.3326, 0.0005, 0.0568], ["Si", 0.1673, 0.1678, 0.0574], ["Si", 0.3332, 0.5015, 0.0566], ["Si", 0.4999, 0.8335, 0.057], ["Si", 0.5004, 0.3333, 0.0568], ["Si", 0.6665, 0.6677, 0.0569], ["Si", 0.8318, 0.0, 0.0569], ["Si", 0.6667, 0.1671, 0.0571], ["Si", 0.8324, 0.4996, 0.0562], ["Si", 1.0, 0.8341, 0.0572], ["Si", 0.9996, 0.3329, 0.0567], ["C", 0.1667, 0.5, 0.0709], ["C", 0.3333, 0.8333, 0.0709], ["C", 0.1667, 1.0, 0.0709], ["C", 0.3333, 0.3333, 0.0709], ["C", 0.5, 0.6667, 0.0709], ["C", 0.5, 0.1667, 0.0709], ["C", 0.6667, 0.5, 0.0709], ["C", 0.8333, 0.8333, 0.0709], ["C", 0.6667, 1.0, 0.0709], ["C", 0.8333, 0.3333, 0.0709], ["C", 0.0, 0.6667, 0.0709], ["C", 0.0, 0.1667, 0.0709], ["Si", 0.1667, 0.5, 0.1137], ["Si", 0.3333, 0.8333, 0.1137], ["Si", 0.1667, 1.0, 0.1137], ["Si", 0.3333, 0.3333, 0.1137], ["Si", 0.5, 0.6667, 0.1137], ["Si", 0.5, 0.1667, 0.1137], ["Si", 0.6667, 0.5, 0.1137], ["Si", 0.8333, 0.8333, 0.1137], ["Si", 0.6667, 1.0, 0.1137], ["Si", 0.8333, 0.3333, 0.1137], ["Si", 0.0, 0.6667, 0.1137], ["Si", 0.0, 0.1667, 0.1137], ["C", 0.1667, 0.6667, 0.1279], ["C", 0.3333, 0.0, 0.1279], ["C", 0.1667, 0.1667, 0.1279], ["C", 0.3333, 0.5, 0.1279], ["C", 0.5, 0.8333, 0.1279], ["C", 0.5, 0.3333, 0.1279], ["C", 0.6667, 0.6667, 0.1279], ["C", 0.8333, 0.0, 0.1279], ["C", 0.6667, 0.1667, 0.1279], ["C", 0.8333, 0.5, 0.1279], ["C", 0.0, 0.8333, 0.1279], ["C", 0.0, 0.3333, 0.1279], ["Si", 0.1667, 0.6667, 0.1705], ["Si", 0.3333, 0.0, 0.1705], ["Si", 0.1667, 0.1667, 0.1705], ["Si", 0.3333, 0.5, 0.1705], ["Si", 0.5, 0.8333, 0.1705], ["Si", 0.5, 0.3333, 0.1705], ["Si", 0.6667, 0.6667, 0.1705], ["Si", 0.8333, 0.0, 0.1705], ["Si", 0.6667, 0.1667, 0.1705], ["Si", 0.8333, 0.5, 0.1705], ["Si", 0.0, 0.8333, 0.1705], ["Si", 0.0, 0.3333, 0.1705], ["C", 1.0, 0.5, 0.1846], ["C", 0.1667, 0.8333, 0.1846], ["C", 0.0, 0.0, 0.1846], ["C", 0.1667, 0.3333, 0.1846], ["C", 0.3333, 0.6667, 0.1846], ["C", 0.3333, 0.1667, 0.1846], ["C", 0.5, 0.5, 0.1846], ["C", 0.6667, 0.8333, 0.1846], ["C", 0.5, 1.0, 0.1846], ["C", 0.6667, 0.3333, 0.1846], ["C", 0.8333, 0.6667, 0.1846], ["C", 0.8333, 0.1667, 0.1846], ["Si", 1.0, 0.5, 0.2273], ["Si", 0.1667, 0.8333, 0.2273], ["Si", 0.0, 0.0, 0.2273], ["Si", 0.1667, 0.3333, 0.2273], ["Si", 0.3333, 0.6667, 0.2273], ["Si", 0.3333, 0.1667, 0.2273], ["Si", 0.5, 0.5, 0.2273], ["Si", 0.6667, 0.8333, 0.2273], ["Si", 0.5, 1.0, 0.2273], ["Si", 0.6667, 0.3333, 0.2273], ["Si", 0.8333, 0.6667, 0.2273], ["Si", 0.8333, 0.1667, 0.2273], ["C", 0.1667, 0.6667, 0.2416], ["C", 0.3333, 0.0, 0.2416], ["C", 0.1667, 0.1667, 0.2416], ["C", 0.3333, 0.5, 0.2416], ["C", 0.5, 0.8333, 0.2416], ["C", 0.5, 0.3333, 0.2416], ["C", 0.6667, 0.6667, 0.2416], ["C", 0.8333, 0.0, 0.2416], ["C", 0.6667, 0.1667, 0.2416], ["C", 0.8333, 0.5, 0.2416], ["C", 0.0, 0.8333, 0.2416], ["C", 0.0, 0.3333, 0.2416], ["H", 0.1667, 0.6667, 0.2657], ["H", 0.3333, 0.0, 0.2657], ["H", 0.1667, 0.1667, 0.2657], ["H", 0.3333, 0.5, 0.2657], ["H", 0.5, 0.8333, 0.2657], ["H", 0.5, 0.3333, 0.2657], ["H", 0.6667, 0.6667, 0.2657], ["H", 0.8333, 0.0, 0.2657], ["H", 0.6667, 0.1667, 0.2657], ["H", 0.8333, 0.5, 0.2657], ["H", 0.0, 0.8333, 0.2657], ["H", 0.0, 0.3333, 0.2657], ["O", 0.3476, 0.6979, 0.6539], ["La", 0.9986, 0.2429, 0.9239], ["O", 0.8256, 0.1552, 0.6548], ["Al", 0.8284, 0.3102, 0.6793], ["O", 0.2043, 0.8098, 0.8961], ["Al", 0.3671, 0.3826, 0.6838], ["O", 0.7112, 0.7189, 0.8706], ["O", 0.3943, 0.5458, 0.7014], ["O", 0.4673, 0.5032, 0.8205], ["O", 0.9626, 0.8458, 0.913], ["O", 0.1989, 0.5246, 0.804], ["O", 0.5424, 0.3956, 0.7034], ["La", 0.5032, 0.022, 0.7455], ["O", 0.4473, 0.7666, 0.8317], ["O", 0.3583, 0.1738, 0.6563], ["O", 0.464, 0.7264, 0.9076], ["Al", 0.3543, 0.5783, 0.8263], ["Al", 0.6898, 0.9957, 0.6826], ["O", 0.7872, 0.9618, 0.815], ["O", 0.7971, 0.6902, 0.7166], ["O", 0.3466, 0.7043, 0.9618], ["La", 0.9275, 0.6955, 0.768], ["O", 0.9005, 0.0571, 0.8868], ["O", 0.2744, 0.4946, 0.8607], ["O", 0.0813, 0.5069, 0.7452], ["La", 0.9951, 0.4335, 0.8454], ["O", 0.5, 0.4936, 0.9643], ["O", 0.9225, 0.4794, 0.7977], ["Al", 0.5008, 0.8459, 0.9407], ["O", 0.9576, 0.6342, 0.8604], ["O", 0.6436, 0.4877, 0.7686], ["O", 0.8566, 0.0157, 0.6995], ["O", 0.5139, 0.0445, 0.8073], ["La", 0.1501, 0.1419, 0.7559], ["La", 0.343, 0.6174, 0.7461], ["Al", 0.0365, 0.1906, 0.6813], ["O", 0.6534, 0.2985, 0.9617], ["O", 0.6453, 0.8334, 0.9615], ["O", 0.7976, 0.6284, 0.6569], ["La", 0.6675, 0.918, 0.8623], ["O", 0.1449, 0.8484, 0.9621], ["Al", 0.3846, 0.8614, 0.8096], ["La", 0.6576, 0.6611, 0.9228], ["O", 0.4996, 0.0008, 0.9643], ["O", 0.6743, 0.4211, 0.8547], ["O", 0.9759, 0.4702, 0.656], ["O", 0.4877, 0.5179, 0.6545], ["La", 0.3374, 0.0278, 0.9215], ["O", 0.1127, 0.9451, 0.7859], ["Al", 0.6782, 0.3573, 0.8928], ["La", 0.9952, 0.6036, 0.9227], ["Al", 0.4991, 0.3745, 0.7438], ["O", 0.2121, 0.2122, 0.7], ["O", 0.8157, 0.1609, 0.9624], ["La", 0.6031, 0.2781, 0.8074], ["O", 0.9912, 0.3189, 0.6981], ["O", 0.7525, 0.5245, 0.9103], ["O", 0.9976, 0.0182, 0.965], ["Al", 0.5128, 0.15, 0.6756], ["O", 0.7188, 0.0485, 0.7676], ["O", 0.2334, 0.8493, 0.8298], ["O", 0.1817, 0.3321, 0.6554], ["O", 0.1859, 0.1388, 0.902], ["Al", 0.7317, 0.8924, 0.7773], ["O", 0.7894, 0.2899, 0.9079], ["O", 0.0752, 0.9452, 0.7151], ["O", 0.7805, 0.6627, 0.8125], ["O", 0.3598, 0.015, 0.6987], ["O", 0.0425, 0.0345, 0.6575], ["Al", 0.7813, 0.6205, 0.8514], ["O", 0.494, 0.2377, 0.8977], ["Al", 0.122, 0.7995, 0.8621], ["O", 0.1884, 0.8631, 0.6572], ["O", 0.4957, 0.9962, 0.6531], ["Al", 0.9917, 0.8654, 0.9511], ["Al", 0.8266, 0.1336, 0.8008], ["O", 0.8519, 0.4631, 0.7043], ["Al", 0.7435, 0.5402, 0.6926], ["O", 0.9998, 0.4838, 0.9634], ["Al", 0.6766, 0.1678, 0.9398], ["Al", 0.887, 0.8804, 0.7165], ["Al", 0.1965, 0.9942, 0.8204], ["Al", 0.3216, 0.8319, 0.6801], ["O", 0.3349, 0.1714, 0.8252], ["O", 0.4611, 0.2048, 0.7581], ["O", 0.6637, 0.148, 0.6974], ["Al", 0.6077, 0.592, 0.7945], ["O", 0.8727, 0.8965, 0.7565], ["O", 0.3339, 0.189, 0.9625], ["O", 0.6643, 0.3086, 0.6557], ["O", 0.5797, 0.72, 0.7755], ["O", 0.7976, 0.2229, 0.8312], ["La", 0.371, 0.3208, 0.8648], ["Al", 0.0422, 0.4315, 0.7801], ["Al", 0.3439, 0.3505, 0.947], ["O", 0.2029, 0.6851, 0.7032], ["O", 0.6522, 0.8334, 0.6559], ["Al", 0.0461, 0.5113, 0.7057], ["O", 0.3439, 0.3849, 0.7537], ["O", 0.1836, 0.3355, 0.9634], ["Al", 0.1955, 0.0287, 0.6836], ["O", 0.0803, 0.9401, 0.8542], ["O", 0.5131, 0.8461, 0.7001], ["O", 0.5796, 0.0077, 0.9152], ["O", 0.0008, 0.2505, 0.7863], ["Al", 0.4862, 0.6881, 0.6755], ["O", 0.366, 0.4388, 0.9126], ["Al", 0.3054, 0.559, 0.8988], ["O", 0.1145, 0.4827, 0.9039], ["O", 0.3484, 0.8141, 0.7716], ["O", 0.8468, 0.696, 0.9638], ["Al", 0.0232, 0.9935, 0.8873]]}, "structure_after_r2scan": {"lattice_angstrom": [[9.228, 5.328, 0.0], [-9.228, 5.328, 0.0], [0.0, 0.0, 44.306]], "sites_fractional": [["Si", 0.9973, 0.4935, 0.6201], ["Si", 0.1679, 0.8355, 0.6199], ["Si", 0.0085, 0.0032, 0.6202], ["Si", 0.1708, 0.3332, 0.6185], ["Si", 0.3336, 0.6695, 0.6169], ["Si", 0.3388, 0.1678, 0.6181], ["Si", 0.4999, 0.5026, 0.6175], ["Si", 0.6671, 0.8318, 0.6179], ["Si", 0.4999, 0.9968, 0.6159], ["Si", 0.669, 0.3303, 0.6182], ["Si", 0.8271, 0.6569, 0.6213], ["Si", 0.8333, 0.1627, 0.6172], ["C", 0.1639, 0.6658, 0.6057], ["C", 0.3336, 0.9996, 0.6037], ["C", 0.1718, 0.1672, 0.6041], ["C", 0.3328, 0.5014, 0.6038], ["C", 0.5021, 0.8328, 0.6028], ["C", 0.5034, 0.3353, 0.6049], ["C", 0.6679, 0.6665, 0.6045], ["C", 0.8372, 0.9976, 0.6053], ["C", 0.6675, 0.1644, 0.6034], ["C", 0.8337, 0.497, 0.6047], ["C", 0.9977, 0.8301, 0.6071], ["C", 0.0015, 0.3302, 0.6046], ["Si", 0.1654, 0.6663, 0.5623], ["Si", 0.3328, 0.9998, 0.5615], ["Si", 0.1675, 0.1665, 0.5618], ["Si", 0.3328, 0.5001, 0.5615], ["Si", 0.5005, 0.8331, 0.561], ["Si", 0.5007, 0.3338, 0.5618], ["Si", 0.6672, 0.6668, 0.5619], ["Si", 0.8344, 0.9993, 0.562], ["Si", 0.667, 0.1666, 0.5612], ["Si", 0.8334, 0.4995, 0.5622], ["Si", 0.9992, 0.8324, 0.563], ["Si", 0.0003, 0.3329, 0.562], ["C", 0.1667, 0.5, 0.5476], ["C", 0.3333, 0.8333, 0.5476], ["C", 0.1667, 1.0, 0.5476], ["C", 0.3333, 0.3333, 0.5476], ["C", 0.5, 0.6667, 0.5476], ["C", 0.5, 0.1667, 0.5476], ["C", 0.6667, 0.5, 0.5476], ["C", 0.8333, 0.8333, 0.5476], ["C", 0.6667, 1.0, 0.5476], ["C", 0.8333, 0.3333, 0.5476], ["C", 0.0, 0.6667, 0.5476], ["C", 0.0, 0.1667, 0.5476], ["Si", 0.1667, 0.5, 0.5049], ["Si", 0.3333, 0.8333, 0.5049], ["Si", 0.1667, 1.0, 0.5049], ["Si", 0.3333, 0.3333, 0.5049], ["Si", 0.5, 0.6667, 0.5049], ["Si", 0.5, 0.1667, 0.5049], ["Si", 0.6667, 0.5, 0.5049], ["Si", 0.8333, 0.8333, 0.5049], ["Si", 0.6667, 1.0, 0.5049], ["Si", 0.8333, 0.3333, 0.5049], ["Si", 0.0, 0.6667, 0.5049], ["Si", 0.0, 0.1667, 0.5049], ["C", 0.1667, 0.6667, 0.4906], ["C", 0.3333, 0.0, 0.4906], ["C", 0.1667, 0.1667, 0.4906], ["C", 0.3333, 0.5, 0.4906], ["C", 0.5, 0.8333, 0.4906], ["C", 0.5, 0.3333, 0.4906], ["C", 0.6667, 0.6667, 0.4906], ["C", 0.8333, 0.0, 0.4906], ["C", 0.6667, 0.1667, 0.4906], ["C", 0.8333, 0.5, 0.4906], ["C", 0.0, 0.8333, 0.4906], ["C", 0.0, 0.3333, 0.4906], ["Si", 0.1667, 0.6667, 0.448], ["Si", 0.3333, 0.0, 0.448], ["Si", 0.1667, 0.1667, 0.448], ["Si", 0.3333, 0.5, 0.448], ["Si", 0.5, 0.8333, 0.448], ["Si", 0.5, 0.3333, 0.448], ["Si", 0.6667, 0.6667, 0.448], ["Si", 0.8333, 0.0, 0.448], ["Si", 0.6667, 0.1667, 0.448], ["Si", 0.8333, 0.5, 0.448], ["Si", 0.0, 0.8333, 0.448], ["Si", 0.0, 0.3333, 0.448], ["C", 1.0, 0.5, 0.434], ["C", 0.1667, 0.8333, 0.434], ["C", 0.0, 0.0, 0.434], ["C", 0.1667, 0.3333, 0.434], ["C", 0.3333, 0.6667, 0.434], ["C", 0.3333, 0.1667, 0.434], ["C", 0.5, 0.5, 0.434], ["C", 0.6667, 0.8333, 0.434], ["C", 0.5, 1.0, 0.434], ["C", 0.6667, 0.3333, 0.434], ["C", 0.8333, 0.6667, 0.434], ["C", 0.8333, 0.1667, 0.434], ["Si", 1.0, 0.5, 0.3912], ["Si", 0.1667, 0.8333, 0.3912], ["Si", 0.0, 0.0, 0.3912], ["Si", 0.1667, 0.3333, 0.3912], ["Si", 0.3333, 0.6667, 0.3912], ["Si", 0.3333, 0.1667, 0.3912], ["Si", 0.5, 0.5, 0.3912], ["Si", 0.6667, 0.8333, 0.3912], ["Si", 0.5, 1.0, 0.3912], ["Si", 0.6667, 0.3333, 0.3912], ["Si", 0.8333, 0.6667, 0.3912], ["Si", 0.8333, 0.1667, 0.3912], ["C", 0.1667, 0.6667, 0.377], ["C", 0.3333, 0.0, 0.377], ["C", 0.1667, 0.1667, 0.377], ["C", 0.3333, 0.5, 0.377], ["C", 0.5, 0.8333, 0.377], ["C", 0.5, 0.3333, 0.377], ["C", 0.6667, 0.6667, 0.377], ["C", 0.8333, 0.0, 0.377], ["C", 0.6667, 0.1667, 0.377], ["C", 0.8333, 0.5, 0.377], ["C", 0.0, 0.8333, 0.377], ["C", 0.0, 0.3333, 0.377], ["H", 0.1667, 0.6667, 0.3528], ["H", 0.3333, 0.0, 0.3528], ["H", 0.1667, 0.1667, 0.3528], ["H", 0.3333, 0.5, 0.3528], ["H", 0.5, 0.8333, 0.3528], ["H", 0.5, 0.3333, 0.3528], ["H", 0.6667, 0.6667, 0.3528], ["H", 0.8333, 0.0, 0.3528], ["H", 0.6667, 0.1667, 0.3528], ["H", 0.8333, 0.5, 0.3528], ["H", 0.0, 0.8333, 0.3528], ["H", 0.0, 0.3333, 0.3528], ["Si", 0.9984, 0.4965, 0.9993], ["Si", 0.1629, 0.8346, 0.9999], ["Si", 0.9985, 0.0078, 0.0019], ["Si", 0.1681, 0.3358, 0.0005], ["Si", 0.3336, 0.6738, 0.9981], ["Si", 0.3327, 0.17, 0.0001], ["Si", 0.5005, 0.5003, 0.0012], ["Si", 0.6621, 0.8336, 0.999], ["Si", 0.4989, 0.0003, 0.0015], ["Si", 0.6626, 0.3267, 0.9981], ["Si", 0.8325, 0.6681, 0.0009], ["Si", 0.8285, 0.165, 0.0003], ["C", 0.1644, 0.6678, 0.0131], ["C", 0.3308, 0.0011, 0.0133], ["C", 0.1675, 0.1699, 0.015], ["C", 0.3335, 0.5048, 0.0135], ["C", 0.4989, 0.8344, 0.0147], ["C", 0.5003, 0.3332, 0.0143], ["C", 0.666, 0.6686, 0.0138], ["C", 0.8288, 0.9994, 0.0142], ["C", 0.665, 0.1661, 0.0151], ["C", 0.8304, 0.4984, 0.0127], ["C", 0.9987, 0.8369, 0.0146], ["C", 0.9987, 0.3308, 0.0139], ["Si", 0.1664, 0.6669, 0.0562], ["Si", 0.3327, 0.0002, 0.0566], ["Si", 0.1671, 0.1674, 0.0572], ["Si", 0.3332, 0.5013, 0.0564], ["Si", 0.5, 0.8332, 0.0569], ["Si", 0.5004, 0.3329, 0.0567], ["Si", 0.6664, 0.6672, 0.0567], ["Si", 0.8318, 0.9996, 0.0569], ["Si", 0.6666, 0.1667, 0.0571], ["Si", 0.8323, 0.4992, 0.0561], ["Si", 0.9999, 0.8338, 0.0571], ["Si", 0.9997, 0.3325, 0.0566], ["C", 0.1667, 0.5, 0.0709], ["C", 0.3333, 0.8333, 0.0709], ["C", 0.1667, 1.0, 0.0709], ["C", 0.3333, 0.3333, 0.0709], ["C", 0.5, 0.6667, 0.0709], ["C", 0.5, 0.1667, 0.0709], ["C", 0.6667, 0.5, 0.0709], ["C", 0.8333, 0.8333, 0.0709], ["C", 0.6667, 1.0, 0.0709], ["C", 0.8333, 0.3333, 0.0709], ["C", 0.0, 0.6667, 0.0709], ["C", 0.0, 0.1667, 0.0709], ["Si", 0.1667, 0.5, 0.1137], ["Si", 0.3333, 0.8333, 0.1137], ["Si", 0.1667, 1.0, 0.1137], ["Si", 0.3333, 0.3333, 0.1137], ["Si", 0.5, 0.6667, 0.1137], ["Si", 0.5, 0.1667, 0.1137], ["Si", 0.6667, 0.5, 0.1137], ["Si", 0.8333, 0.8333, 0.1137], ["Si", 0.6667, 1.0, 0.1137], ["Si", 0.8333, 0.3333, 0.1137], ["Si", 0.0, 0.6667, 0.1137], ["Si", 0.0, 0.1667, 0.1137], ["C", 0.1667, 0.6667, 0.1279], ["C", 0.3333, 0.0, 0.1279], ["C", 0.1667, 0.1667, 0.1279], ["C", 0.3333, 0.5, 0.1279], ["C", 0.5, 0.8333, 0.1279], ["C", 0.5, 0.3333, 0.1279], ["C", 0.6667, 0.6667, 0.1279], ["C", 0.8333, 0.0, 0.1279], ["C", 0.6667, 0.1667, 0.1279], ["C", 0.8333, 0.5, 0.1279], ["C", 0.0, 0.8333, 0.1279], ["C", 0.0, 0.3333, 0.1279], ["Si", 0.1667, 0.6667, 0.1705], ["Si", 0.3333, 0.0, 0.1705], ["Si", 0.1667, 0.1667, 0.1705], ["Si", 0.3333, 0.5, 0.1705], ["Si", 0.5, 0.8333, 0.1705], ["Si", 0.5, 0.3333, 0.1705], ["Si", 0.6667, 0.6667, 0.1705], ["Si", 0.8333, 0.0, 0.1705], ["Si", 0.6667, 0.1667, 0.1705], ["Si", 0.8333, 0.5, 0.1705], ["Si", 0.0, 0.8333, 0.1705], ["Si", 0.0, 0.3333, 0.1705], ["C", 1.0, 0.5, 0.1846], ["C", 0.1667, 0.8333, 0.1846], ["C", 0.0, 0.0, 0.1846], ["C", 0.1667, 0.3333, 0.1846], ["C", 0.3333, 0.6667, 0.1846], ["C", 0.3333, 0.1667, 0.1846], ["C", 0.5, 0.5, 0.1846], ["C", 0.6667, 0.8333, 0.1846], ["C", 0.5, 1.0, 0.1846], ["C", 0.6667, 0.3333, 0.1846], ["C", 0.8333, 0.6667, 0.1846], ["C", 0.8333, 0.1667, 0.1846], ["Si", 1.0, 0.5, 0.2273], ["Si", 0.1667, 0.8333, 0.2273], ["Si", 0.0, 0.0, 0.2273], ["Si", 0.1667, 0.3333, 0.2273], ["Si", 0.3333, 0.6667, 0.2273], ["Si", 0.3333, 0.1667, 0.2273], ["Si", 0.5, 0.5, 0.2273], ["Si", 0.6667, 0.8333, 0.2273], ["Si", 0.5, 1.0, 0.2273], ["Si", 0.6667, 0.3333, 0.2273], ["Si", 0.8333, 0.6667, 0.2273], ["Si", 0.8333, 0.1667, 0.2273], ["C", 0.1667, 0.6667, 0.2416], ["C", 0.3333, 0.0, 0.2416], ["C", 0.1667, 0.1667, 0.2416], ["C", 0.3333, 0.5, 0.2416], ["C", 0.5, 0.8333, 0.2416], ["C", 0.5, 0.3333, 0.2416], ["C", 0.6667, 0.6667, 0.2416], ["C", 0.8333, 0.0, 0.2416], ["C", 0.6667, 0.1667, 0.2416], ["C", 0.8333, 0.5, 0.2416], ["C", 0.0, 0.8333, 0.2416], ["C", 0.0, 0.3333, 0.2416], ["H", 0.1667, 0.6667, 0.2657], ["H", 0.3333, 0.0, 0.2657], ["H", 0.1667, 0.1667, 0.2657], ["H", 0.3333, 0.5, 0.2657], ["H", 0.5, 0.8333, 0.2657], ["H", 0.5, 0.3333, 0.2657], ["H", 0.6667, 0.6667, 0.2657], ["H", 0.8333, 0.0, 0.2657], ["H", 0.6667, 0.1667, 0.2657], ["H", 0.8333, 0.5, 0.2657], ["H", 0.0, 0.8333, 0.2657], ["H", 0.0, 0.3333, 0.2657], ["O", 0.3482, 0.6946, 0.6537], ["La", 0.9946, 0.2372, 0.9243], ["O", 0.8244, 0.1505, 0.6547], ["Al", 0.8282, 0.3047, 0.6792], ["O", 0.2096, 0.8063, 0.8956], ["Al", 0.365, 0.3757, 0.6828], ["O", 0.7119, 0.71, 0.8707], ["O", 0.3913, 0.5382, 0.7005], ["O", 0.4749, 0.4954, 0.8203], ["O", 0.9674, 0.8428, 0.9127], ["O", 0.2108, 0.5189, 0.8025], ["O", 0.5446, 0.3904, 0.7028], ["La", 0.5054, 0.0144, 0.7452], ["O", 0.4523, 0.7592, 0.8313], ["O", 0.3583, 0.1718, 0.6562], ["O", 0.4671, 0.7191, 0.9076], ["Al", 0.3621, 0.5706, 0.8259], ["Al", 0.6897, 0.9899, 0.6823], ["O", 0.7911, 0.9565, 0.8151], ["O", 0.7969, 0.6839, 0.7171], ["O", 0.3471, 0.703, 0.9618], ["La", 0.9367, 0.6914, 0.7683], ["O", 0.9058, 0.054, 0.8862], ["O", 0.2804, 0.4881, 0.8602], ["O", 0.0868, 0.496, 0.7441], ["La", 0.0008, 0.429, 0.8441], ["O", 0.4982, 0.4887, 0.9643], ["O", 0.9379, 0.482, 0.7973], ["Al", 0.5028, 0.8398, 0.9405], ["O", 0.9604, 0.627, 0.8605], ["O", 0.6466, 0.4772, 0.7684], ["O", 0.855, 0.0073, 0.6991], ["O", 0.5112, 0.0351, 0.8067], ["La", 0.1554, 0.136, 0.7555], ["La", 0.3473, 0.6098, 0.7456], ["Al", 0.0363, 0.1841, 0.6812], ["O", 0.6519, 0.2941, 0.962], ["O", 0.6462, 0.8277, 0.9616], ["O", 0.7986, 0.6258, 0.657], ["La", 0.6698, 0.9095, 0.8624], ["O", 0.1447, 0.8441, 0.9621], ["Al", 0.3862, 0.8512, 0.8092], ["La", 0.6577, 0.6515, 0.9232], ["O", 0.5022, 0.9988, 0.9642], ["O", 0.6743, 0.4125, 0.8552], ["O", 0.9775, 0.4668, 0.6561], ["O", 0.488, 0.5141, 0.6542], ["La", 0.3376, 0.0222, 0.922], ["O", 0.1216, 0.938, 0.7853], ["Al", 0.6828, 0.351, 0.8932], ["La", 0.0021, 0.6028, 0.9226], ["Al", 0.503, 0.3677, 0.7432], ["O", 0.2117, 0.2062, 0.6998], ["O", 0.8149, 0.1567, 0.9629], ["La", 0.6001, 0.2686, 0.8073], ["O", 0.9901, 0.3117, 0.6975], ["O", 0.7595, 0.5211, 0.9096], ["O", 0.9974, 0.0141, 0.9647], ["Al", 0.5134, 0.1466, 0.6756], ["O", 0.7222, 0.0431, 0.7678], ["O", 0.2353, 0.8394, 0.8296], ["O", 0.1827, 0.3277, 0.6553], ["O", 0.1919, 0.1335, 0.9015], ["Al", 0.7371, 0.8876, 0.7773], ["O", 0.7906, 0.2821, 0.909], ["O", 0.0752, 0.9388, 0.7143], ["O", 0.7857, 0.6533, 0.8126], ["O", 0.36, 0.011, 0.6984], ["O", 0.0421, 0.031, 0.6571], ["Al", 0.7829, 0.6113, 0.8517], ["O", 0.4991, 0.2329, 0.899], ["Al", 0.1243, 0.7932, 0.8619], ["O", 0.1886, 0.8602, 0.657], ["O", 0.496, 0.9932, 0.6532], ["Al", 0.9919, 0.8616, 0.951], ["Al", 0.8297, 0.1281, 0.8009], ["O", 0.8532, 0.4579, 0.7042], ["Al", 0.7452, 0.5362, 0.6926], ["O", 0.0002, 0.4811, 0.9633], ["Al", 0.6738, 0.1606, 0.9407], ["Al", 0.8877, 0.8741, 0.7165], ["Al", 0.2018, 0.9865, 0.8202], ["Al", 0.3211, 0.8278, 0.6798], ["O", 0.3389, 0.1636, 0.8257], ["O", 0.4622, 0.1966, 0.7572], ["O", 0.6639, 0.1426, 0.6972], ["Al", 0.6145, 0.5847, 0.7941], ["O", 0.8797, 0.8958, 0.7564], ["O", 0.3326, 0.1847, 0.9626], ["O", 0.6653, 0.3049, 0.6557], ["O", 0.5878, 0.7133, 0.7752], ["O", 0.7979, 0.2192, 0.8305], ["La", 0.3779, 0.3152, 0.865], ["Al", 0.0513, 0.4264, 0.7794], ["Al", 0.3429, 0.3446, 0.947], ["O", 0.2022, 0.6807, 0.7027], ["O", 0.651, 0.8294, 0.6556], ["Al", 0.0482, 0.5054, 0.7047], ["O", 0.3482, 0.3779, 0.7533], ["O", 0.1837, 0.3326, 0.9632], ["Al", 0.1951, 0.0229, 0.6829], ["O", 0.0838, 0.9342, 0.8537], ["O", 0.5131, 0.8402, 0.7], ["O", 0.5822, 0.0005, 0.9154], ["O", 0.0048, 0.2457, 0.7871], ["Al", 0.4854, 0.6822, 0.6751], ["O", 0.3691, 0.4326, 0.9124], ["Al", 0.3086, 0.552, 0.8982], ["O", 0.1181, 0.4773, 0.9034], ["O", 0.3517, 0.8055, 0.7711], ["O", 0.8467, 0.6927, 0.9636], ["Al", 0.0286, 0.9901, 0.8868]]}, "definitions": "The barrier for holes is the channel's valence edge less the insulator's, and that for electrons is the insulator's conduction edge less the channel's. By our own rule, the glass's valence edge passes over one filled level for every 20 anions, which in oxides usually puts it 0.2 to 0.7 eV under the highest, and with nitrogen can put it further. Its conduction edge passes over up to as many empty levels that are spread over fewer than ten atoms.", "run_times": ["r²SCAN and HSE06 on the channel's crystal (8 atoms): 8 s on 16 vCPUs (Intel Xeon).", "melt, quench and vibrations of the glass with PET-MAD, 6 runs (110 atoms): 1,191 to 2,491 s each on 4 vCPUs (AMD EPYC, Intel Xeon).", "r²SCAN relaxation of the glass in the DFT code, 6 runs (110 atoms): 117 to 290 s each on 16 vCPUs (AMD EPYC).", "levels of the glass in the DFT code, once with HSE06 and twice with dielectric-dependent PBE0, 6 runs (110 atoms): 220 to 383 s each on 16 vCPUs (AMD EPYC, Intel Xeon).", "melt and quench of the insulator on the channel with PET-MAD, 10 runs (280 atoms): 1,206 to 1,524 s each on 16 vCPUs (AMD EPYC, Intel Xeon).", "r²SCAN relaxation of the stack in the DFT code, 10 runs (376 atoms): 154 to 512 s each on 16 vCPUs (AMD EPYC, Intel Xeon)."]}